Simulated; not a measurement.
{"formula": "Cu8Au4Ga", "space_group": "Pmm2", "property": "orbital make-up of the electronic states", "method": {"name": "r²SCAN, with Löwdin's projections of the states", "program": "our DFT code", "known_error": "In our tests on 61 crystals, our DFT code and VASP agreed within 0.05 eV on a centre and 1 point on a share nine times in ten, but another choice of orbitals often changes a share by 10 to 60% of itself, and typically moves a centre by 0.1 eV, or by 0.3 for an early metal's d and 0.7 for a metal's p."}, "notes": ["Our DFT code projects the states on free atoms' orbitals, made orthogonal by Löwdin's method, and our own script averages over energy, so counts and shares are approximate.", "A shell's centre is the mean energy of the middle 80% of its filled states, over all its element's atoms, and its marks are the means around their 10% and 90% points. Its count includes its share of the bonds, so a formally empty shell has one too.", "Energies are from the Fermi level, and states are counted down to −12 eV, or −17 for Ga 4s and Ga 4p. A shell may have gaps between its marks, so its centre is a mean and needn't be a level. Weight in a distant band can pull a mark far out, and the centre too.", "Densities of states are of both spins, and are converged to about 5%, except beside narrow peaks and in dips. Those at the Fermi level are averaged over about 0.1 eV, so beside a steep edge they take in its tail.", "These states are calculated without spin–orbit coupling, which would split Au 5d."], "caution": "Some of these results are doubtful; see the notes after them.", "structure": {"cell": {"a": 3.572, "b": 3.754, "c": 13.677}, "sites": [["Cu", "1a", 0, 0, 0], ["Cu", "1a", 0, 0, 0.2679], ["Cu", "1b", 0, 0.5, 0.411], ["Cu", "1b", 0, 0.5, 0.7086], ["Cu", "1c", 0.5, 0, 0.135], ["Cu", "1c", 0.5, 0, 0.7059], ["Cu", "1d", 0.5, 0.5, 0.2701], ["Cu", "1d", 0.5, 0.5, 0.5635], ["Au", "1a", 0, 0, 0.5669], ["Au", "1b", 0, 0.5, 0.1263], ["Au", "1c", 0.5, 0, 0.408], ["Au", "1d", 0.5, 0.5, 0.9172], ["Ga", "1a", 0, 0, 0.8312]], "relaxed_in": "r²SCAN", "starting_structure": "a calculated one from the Alexandria database"}, "values": {"filled_shells": {"Cu 3d": {"electrons_per_atom": 9.8, "centre_eV": -2.83, "lower_mark_eV": -4.6, "upper_mark_eV": -1.8}, "Au 5d": {"electrons_per_atom": 9.7, "centre_eV": -4.93, "lower_mark_eV": -6.5, "upper_mark_eV": -2.5}, "Ga 4s": {"electrons_per_atom": 1.4, "centre_eV": -6.78, "lower_mark_eV": -9.4, "upper_mark_eV": -1.3}, "Ga 4p": {"electrons_per_atom": 2.6, "centre_eV": -3.86, "lower_mark_eV": -7.1, "upper_mark_eV": -0.7}}, "states_at_the_fermi_level_per_eV_per_atom": 0.26, "mean_states_per_eV_per_atom_in_ranges_from_the_fermi_level": {"−1.5 to 0 eV": 0.34, "−0.3 to 0 eV": 0.26, "0 to 0.3 eV": 0.24, "0 to 1.5 eV": 0.27}, "shares_at_the_fermi_level_percent": {"Cu 3d": 21, "Ga 4p": 10, "Au 5d": 8, "Ga 4s": 3, "the rest": 57}, "states_at_the_fermi_level_per_eV_per_atom_of_its_element": {"Cu 3d": 0.089, "Au 5d": 0.068, "Ga 4s": 0.11, "Ga 4p": 0.35}}, "ground_state": {"method": "r²SCAN", "program": "our DFT code", "energy_above_hull_meV_per_atom": 88, "magnetic_order": "none"}, "notes_on_the_results": {"notes": ["Within 1.5 eV of the Fermi level the density of states, per eV and atom and averaged over about 0.1 eV, is highest (0.66) at the lower end of that range. Within 1.5 eV of the Fermi level it is lowest (0.23) at +0.15 eV.", "The rest of the states lies in shells that aren't named, such as most elements' outer s, or in no orbital, as between the atoms. At the Fermi level it is so large that the named shells are a poor description. Most metals' empty p shells aren't projected on, so their neighbours' counts and shares take in part of that weight."]}, "run_times": {"this_property": ["Our DFT code, r²SCAN single point with density of states (13 atoms, 300 k-points, 1,620-point k-mesh for the density of states): 2.8 min on 16 vCPUs (Intel Xeon)."]}}